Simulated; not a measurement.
{"material": "amorphous Sm₀.₆Lu₀.₄O₁.₀₉N₀.₂₇ on 4H-SiC", "family": "amorphous insulators on GaN and silicon carbide", "design": {"channel": "4H-SiC", "host": "Sm", "guest": "Lu", "share": 0.4, "nitrogen": 0.2}, "what": "one cell of amorphous Sm₀.₆Lu₀.₄O₁.₀₉N₀.₂₇", "formula": "Lu17Sm25N12O45", "method": "Quenched from the melt with the learned potential PET-MAD, which also gave the vibrations, and relaxed with its cell in r²SCAN (our DFT code). The gap with vibrations is from one snapshot, so its difference from the gap at rest is noisy. A gap is at Γ. It passes over one filled level for every 20 anions, and up to as many empty ones that are spread over fewer than ten atoms. The optical permittivity is from r²SCAN in VASP.", "check_against_measurements": {"summary": "Barriers for holes were compared with 18 photoemission values from three groups, mostly of simple oxides on GaN. A change of insulator within one group's values was 0.63 eV off, against 1.03 eV for predicting no change, but among the metal oxides alone it was hardly better than predicting no change. Barriers for electrons failed the same check (1.6 eV off, no better than no change), and oxynitrides, the interface's own dipole and the other properties are unchecked.", "properties": {"barrier for holes": {"bar": "missed, with an error in a change of 0.63 eV, where 0.5 was allowed and predicting no change gives 1.03", "least_change_taken_as_resolved": "0.65 eV"}}, "failed": {"barrier for electrons": "an error in a change of 1.63 eV, against a bar of 0.50 and 1.60 for predicting no change"}}, "known_limit": "Against 12 measured cases on GaN and SiC, ten of this method's conduction edges were within about 0.8 eV, as often high as low. MgO's was about 3 eV too low, and that of an oxide of Al and Ti 1.5 eV too high. So a change in the barrier for electrons between insulators was no better than predicting none. Where our DFT code holds a lanthanide's 4f shell in the core, it uses pslibrary's PAW files with an added f projector. That projector was set by agreement with VASP, so a repeat in VASP isn't wholly independent.", "caveats": ["The learned potential treated Sm as Y. DFT has Sm with its 4f shell in the core, so the edges leave out any 4f levels.", "By our own rule, a cell is partly crystallised if its cations' strongest Bragg peak is over half a perfect crystal's. Glassy ones have 0.15 to 0.4 of it, and some lie between.", "The hybrid's gaps of these glasses can miss those of real films by about 2 eV either way. Silica's is 9.9 eV against a measured 8.9 (Afanas'ev and Stesmans, 2000), and MgO's barriers on GaN are 2.3 eV for holes and 0.1 for electrons, against a measured 1.2 and 2.8 (Supardan and colleagues, 2019)."], "quench_ps": 13.8, "partly_crystallised": true, "density_g_cm3": 7.919, "optical_permittivity_zz": 4.542, "gap_ev": {"r2scan": 2.377, "hse06": 3.101, "dielectric_dependent_pbe0": 3.6, "dielectric_dependent_pbe0_with_vibrations": 3.468}, "cations": {"Lu": {"anions_around": 5.529, "median_bond_angstrom": 2.232}, "Sm": {"anions_around": 5.76, "median_bond_angstrom": 2.366}}, "largest_force_left_ev_angstrom": 0.056, "structure_from_learned_potential": {"lattice_angstrom": [[11.539, 0.0, 0.0], [0.0, 11.539, 0.0], [0.0, 0.0, 11.539]], "sites_fractional": [["O", 0.6888, 0.2505, 0.1663], ["Sm", 0.3089, 0.2582, 0.0041], ["N", 0.9121, 0.1196, 0.7106], ["O", 0.7347, 0.9332, 0.8116], ["Sm", 0.5873, 0.711, 0.5094], ["Sm", 0.853, 0.2706, 0.0631], ["N", 0.7237, 0.2235, 0.9134], ["Sm", 0.2893, 0.7006, 0.3471], ["O", 0.6938, 0.7696, 0.3239], ["O", 0.5095, 0.0585, 0.2471], ["Lu", 0.5726, 0.0933, 0.429], ["O", 0.5879, 0.757, 0.767], ["Sm", 0.5236, 0.4208, 0.5392], ["O", 0.99, 0.1754, 0.9508], ["N", 0.2945, 0.8891, 0.3056], ["Lu", 0.0898, 0.2677, 0.288], ["Lu", 0.0877, 0.8959, 0.3269], ["Sm", 0.7274, 0.3518, 0.3228], ["N", 0.17, 0.6031, 0.6813], ["Lu", 0.0694, 0.7237, 0.5537], ["O", 0.6112, 0.1234, 0.6536], ["O", 0.1576, 0.3516, 0.9271], ["Sm", 0.5419, 0.2042, 0.8176], ["Lu", 0.0686, 0.477, 0.0347], ["N", 0.6554, 0.9182, 0.1027], ["O", 0.8483, 0.0647, 0.0895], ["O", 0.4995, 0.7302, 0.0871], ["O", 0.2449, 0.8276, 0.8583], ["O", 0.9022, 0.2682, 0.2637], ["Sm", 0.0657, 0.2301, 0.7838], ["Sm", 0.3301, 0.7242, 0.7051], ["O", 0.4775, 0.6878, 0.3522], ["Lu", 0.8148, 0.5362, 0.5688], ["N", 0.6714, 0.5248, 0.4497], ["N", 0.0854, 0.0768, 0.2468], ["N", 0.3345, 0.3987, 0.4722], ["O", 0.18, 0.5925, 0.9524], ["O", 0.3937, 0.5938, 0.8465], ["O", 0.4948, 0.2164, 0.0145], ["Sm", 0.3552, 0.4146, 0.2718], ["Sm", 0.7958, 0.7614, 0.7651], ["Lu", 0.8042, 0.5701, 0.0211], ["Lu", 0.6155, 0.0984, 0.0926], ["O", 0.543, 0.4229, 0.249], ["O", 0.9095, 0.8825, 0.2611], ["N", 0.5428, 0.9076, 0.4907], ["Sm", 0.266, 0.2257, 0.5564], ["O", 0.7747, 0.7389, 0.5732], ["Lu", 0.5656, 0.569, 0.7886], ["Sm", 0.6305, 0.5966, 0.2716], ["O", 0.5049, 0.998, 0.8748], ["O", 0.5784, 0.3831, 0.7308], ["O", 0.266, 0.2609, 0.2043], ["O", 0.6237, 0.2719, 0.4621], ["O", 0.9729, 0.6382, 0.0768], ["O", 0.0706, 0.4404, 0.2144], ["O", 0.3799, 0.9192, 0.6799], ["Sm", 0.5356, 0.8571, 0.2473], ["Lu", 0.8325, 0.0743, 0.8743], ["O", 0.3606, 0.106, 0.443], ["O", 0.9023, 0.4251, 0.949], ["O", 0.1712, 0.3482, 0.6807], ["Lu", 0.59, 0.8338, 0.9555], ["O", 0.766, 0.5692, 0.7513], ["O", 0.9883, 0.8017, 0.7301], ["Sm", 0.1465, 0.4613, 0.5353], ["O", 0.7616, 0.74, 0.962], ["Lu", 0.3549, 0.9273, 0.4944], ["Sm", 0.0706, 0.0432, 0.0547], ["O", 0.0947, 0.7078, 0.352], ["Sm", 0.3128, 0.0093, 0.8358], ["O", 0.1128, 0.2781, 0.4642], ["O", 0.6488, 0.488, 0.9464], ["Sm", 0.0841, 0.749, 0.8915], ["Sm", 0.5721, 0.9417, 0.6942], ["N", 0.7655, 0.0658, 0.4308], ["Lu", 0.777, 0.1829, 0.5875], ["O", 0.1677, 0.0833, 0.7077], ["Sm", 0.3558, 0.6157, 0.0386], ["O", 0.3948, 0.4295, 0.0509], ["O", 0.9884, 0.8926, 0.9793], ["O", 0.9781, 0.559, 0.4834], ["O", 0.4798, 0.5988, 0.62], ["O", 0.2564, 0.7686, 0.5302], ["Sm", 0.8113, 0.8734, 0.437], ["Lu", 0.8344, 0.8639, 0.0921], ["Sm", 0.8826, 0.0821, 0.278], ["Lu", 0.0215, 0.9783, 0.6601], ["O", 0.8252, 0.3602, 0.6342], ["Lu", 0.7639, 0.3857, 0.8095], ["Sm", 0.9661, 0.5844, 0.2721], ["O", 0.2861, 0.5761, 0.2087], ["N", 0.0075, 0.9008, 0.4939], ["O", 0.3514, 0.2082, 0.8161], ["Sm", 0.3108, 0.0714, 0.2424], ["Lu", 0.5727, 0.374, 0.0705], ["O", 0.2567, 0.0697, 0.0268], ["Sm", 0.2449, 0.4763, 0.8047], ["N", 0.7876, 0.5078, 0.1957]]}, "structure_after_r2scan": {"lattice_angstrom": [[11.747, 0.151, -0.224], [0.151, 12.002, 0.092], [-0.224, 0.092, 11.343]], "sites_fractional": [["O", 0.6862, 0.255, 0.1622], ["Sm", 0.302, 0.2557, 0.9959], ["N", 0.9021, 0.1002, 0.7052], ["O", 0.7333, 0.927, 0.8297], ["Sm", 0.5966, 0.7108, 0.5169], ["Sm", 0.8541, 0.2695, 0.0618], ["N", 0.7272, 0.2232, 0.9009], ["Sm", 0.2924, 0.7008, 0.3556], ["O", 0.6965, 0.7686, 0.3249], ["O", 0.5106, 0.068, 0.2471], ["Lu", 0.5692, 0.0984, 0.4326], ["O", 0.5944, 0.7539, 0.7632], ["Sm", 0.5248, 0.4264, 0.5318], ["O", 0.9848, 0.1716, 0.9451], ["N", 0.2979, 0.8873, 0.3033], ["Lu", 0.0917, 0.2625, 0.2862], ["Lu", 0.0892, 0.8955, 0.3333], ["Sm", 0.7329, 0.359, 0.324], ["N", 0.1782, 0.6009, 0.6689], ["Lu", 0.0679, 0.7228, 0.5559], ["O", 0.61, 0.1207, 0.6463], ["O", 0.1464, 0.35, 0.9199], ["Sm", 0.5423, 0.2084, 0.8084], ["Lu", 0.07, 0.4722, 0.0302], ["N", 0.6511, 0.9248, 0.1057], ["O", 0.8435, 0.0653, 0.089], ["O", 0.509, 0.7282, 0.092], ["O", 0.2509, 0.8211, 0.8755], ["O", 0.9061, 0.2668, 0.2685], ["Sm", 0.0308, 0.2448, 0.7651], ["Sm", 0.3321, 0.7243, 0.7061], ["O", 0.4818, 0.6911, 0.3559], ["Lu", 0.8232, 0.5375, 0.5754], ["N", 0.6804, 0.5265, 0.453], ["N", 0.089, 0.075, 0.2495], ["N", 0.3328, 0.3986, 0.47], ["O", 0.1809, 0.5822, 0.9479], ["O", 0.4019, 0.5912, 0.8466], ["O", 0.4946, 0.2204, 0.0084], ["Sm", 0.3483, 0.4128, 0.2654], ["Sm", 0.8034, 0.7601, 0.7777], ["Lu", 0.8048, 0.5665, 0.0163], ["Lu", 0.6144, 0.1015, 0.0952], ["O", 0.5419, 0.4301, 0.2458], ["O", 0.9134, 0.8836, 0.2593], ["N", 0.5445, 0.9105, 0.4854], ["Sm", 0.2686, 0.2166, 0.58], ["O", 0.7905, 0.7309, 0.5788], ["Lu", 0.5694, 0.5714, 0.7889], ["Sm", 0.6294, 0.6058, 0.256], ["O", 0.5042, 0.0015, 0.8785], ["O", 0.5816, 0.3887, 0.729], ["O", 0.2582, 0.2603, 0.1971], ["O", 0.6269, 0.2727, 0.4638], ["O", 0.9768, 0.63, 0.0592], ["O", 0.0759, 0.4374, 0.2179], ["O", 0.3806, 0.9167, 0.6818], ["Sm", 0.5332, 0.864, 0.2566], ["Lu", 0.8292, 0.0705, 0.8743], ["O", 0.3621, 0.1017, 0.45], ["O", 0.9012, 0.421, 0.9466], ["O", 0.1618, 0.351, 0.6775], ["Lu", 0.5903, 0.8345, 0.9624], ["O", 0.7666, 0.5676, 0.7595], ["O", 0.9971, 0.7981, 0.7297], ["Sm", 0.1463, 0.4568, 0.5205], ["O", 0.754, 0.7369, 0.9799], ["Lu", 0.358, 0.9288, 0.493], ["Sm", 0.0693, 0.0374, 0.051], ["O", 0.0935, 0.7132, 0.3552], ["Sm", 0.311, 0.0063, 0.8385], ["O", 0.1155, 0.2688, 0.4644], ["O", 0.6483, 0.4834, 0.9506], ["Sm", 0.0845, 0.7457, 0.9032], ["Sm", 0.5735, 0.9421, 0.6971], ["N", 0.7593, 0.0672, 0.4353], ["Lu", 0.7715, 0.181, 0.5877], ["O", 0.1573, 0.0896, 0.7095], ["Sm", 0.357, 0.6222, 0.0372], ["O", 0.3863, 0.4285, 0.0423], ["O", 0.9748, 0.8925, 0.9737], ["O", 0.9743, 0.5635, 0.4802], ["O", 0.48, 0.6013, 0.6182], ["O", 0.2447, 0.7872, 0.5333], ["Sm", 0.8112, 0.8748, 0.4404], ["Lu", 0.8282, 0.873, 0.0923], ["Sm", 0.8862, 0.083, 0.2883], ["Lu", 0.0249, 0.9742, 0.6653], ["O", 0.8485, 0.353, 0.6492], ["Lu", 0.7603, 0.3859, 0.8093], ["Sm", 0.9699, 0.5869, 0.269], ["O", 0.2822, 0.58, 0.2086], ["N", 0.006, 0.9051, 0.4952], ["O", 0.3487, 0.209, 0.7922], ["Sm", 0.3086, 0.0718, 0.2413], ["Lu", 0.5646, 0.3745, 0.0676], ["O", 0.2569, 0.0701, 0.0268], ["Sm", 0.2512, 0.4712, 0.8019], ["N", 0.7926, 0.512, 0.1947]]}, "run_times": ["r²SCAN and HSE06 on the channel's crystal in our DFT code (8 atoms): 8 s on 16 vCPUs (Intel Xeon).", "melt, quench and vibrations of the glass with PET-MAD, 6 runs (99 atoms): 1,732 to 2,058 s each on 4 vCPUs (AMD EPYC).", "r²SCAN relaxation of the glass in our DFT code, 6 runs (99 atoms): 402 to 1,537 s each on 16 vCPUs (Intel Xeon).", "levels of the glass in our DFT code, once with HSE06 and twice with dielectric-dependent PBE0, 6 runs (99 atoms): 718 to 1,061 s each on 16 vCPUs (Intel Xeon).", "melt and quench of the insulator on the channel with PET-MAD, 10 runs (273 atoms): 756 to 3,607 s each on 16 vCPUs (AMD EPYC, Intel Xeon).", "r²SCAN relaxation of the stack in our DFT code, 10 runs (369 atoms): 290 to 799 s each on 16 vCPUs (Intel Xeon)."]}